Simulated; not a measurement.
{"formula": "In7AlAs8", "space_group": "F-43m", "property": "point defect", "of": {"defect": "Ni on In's site", "site": ["In", "4a", 0, 0, 0]}, "method": {"name": "HSE06 supercell at one k-point, with the atoms held where r²SCAN+rVV10 left them after a search in PBEsol, and corrected for its size", "program": "VASP 6.6.1, with our DFT code for the band gap and the permittivities, and pydefect 0.10.1 for the correction", "known_error": "Twelve levels of V to Ni in five semiconductors, none an oxide or halide, lay 0.2 eV too near the valence band on average and up to 0.75."}, "notes": ["Where Ni has a partly filled d or f shell, its levels are less sure, since its structures and spins are r²SCAN's, and a hybrid too can misplace such a shell.", "Only the nearest neighbours are listed, so longer bonds may be left out."], "caution": "Some of these results are doubtful; see the notes after them.", "structure": {"cell": {"a": 12.055}, "sites": [["In", "4a", 0, 0, 0], ["In", "24g", 0.0007, 0.25, 0.25], ["Al", "4b", 0.5, 0.5, 0.5], ["As", "16e", 0.3804, 0.3804, 0.3804], ["As", "16e", 0.875, 0.875, 0.875]], "relaxed_in": "r²SCAN+rVV10", "starting_structure": "an ordered model of a disordered alloy, made by putting other elements into a structure from the Materials Project or the Crystallography Open Database and relaxing it with the learned potential PET-OMat"}, "values": {"host_band_gap_eV": 0.69, "stable_charges": [0, -1], "transition_levels": [{"charges": "0/-1", "above_valence_band_eV": 0.24, "below_conduction_band_eV": 0.45}]}, "ground_state": {"method": "r²SCAN+rVV10", "program": "our DFT code", "energy_above_hull_meV_per_atom": 8, "magnetic_order": "none"}, "notes_on_the_results": {"notes": ["Charges from +1 to −3 were calculated, in a supercell of 64 atoms whose images lie 12.1 Å apart. There, at one mean-value k-point, away from Γ, VASP relaxed 23 defect structures with PBEsol, and then, with r²SCAN+rVV10, the best at each charge that the defect held. A relaxation stops, often at its first step in the second functional, once it is predicted to gain under 4 meV more in the first or 8 meV in the second, and that gain is counted. One that runs out of steps may have up to 50 meV left. The size correction (after Kumagai and Oba) uses a static permittivity of 13.7, from our DFT code's perturbation theory with r²SCAN. That functional gives this crystal a direct gap of only 0.43 eV, so the permittivity is a rough one, from a coarse k-mesh that avoids the points of high symmetry. Of two sites it is on the one that is lowest at a charge of −1, by 0.13 eV in PBEsol. Its other charges were started only there, and on another site its levels may differ.", "VASP then ran HSE06 on three of the defect's structures and on the perfect cell, with the atoms held. Those are the states that were stable in r²SCAN or might become so, and the hybrid hasn't tested any other charge. The valence-band top is the perfect cell's highest level, moved by r²SCAN's step from its k-point to the true top, and the gap of 0.7 eV is HSE06's by our DFT code.", "As the Fermi level rises through the gap, the defect's charge goes from 0 to −1. (0/−1) lies 0.24 eV above the valence-band top and 0.45 eV below the conduction-band bottom. No positive state was found to be stable in the gap.", "Counting from the valence-band top, the study from r²SCAN+rVV10's energies, in the same gap, has (0/−1) at 0.38 eV.", "At a charge of −1, with two unpaired electrons and 78% of the atoms' spin on one Ni, it has 4 As at 2.32 Å, where In had 4 As at 2.61 Å. At a charge of 0, with three unpaired electrons and 60% of the atoms' spin on one Ni, it has 4 As at 2.33 Å, where In had 4 As at 2.61 Å.", "In HSE06 some of the charge is in a band at a charge of +1, so that state is left out.", "At a charge of −1, HSE06 leaves a force of 0.9 eV/Å, net of any in the perfect cell, on an atom, so that state might gain up to some tenths of an eV by relaxing.", "The remaining notes are on the crystal's structure and ground state.", "In r²SCAN+rVV10, a gap as narrow as this crystal's is often half the real one, or less."]}, "run_times": {"this_property": ["Our DFT code, r²SCAN single point, 2 runs (16 atoms): 6 s (3×3×3 k-mesh) and 12 s (5×5×5 k-mesh) on 4 vCPUs (AMD EPYC).", "Our DFT code, r²SCAN single point with band energies (16 atoms, 4×4×4 k-mesh, bands at 32 k-points): 15 s on 16 vCPUs (AMD EPYC).", "Our DFT code, r²SCAN single point with band energies, 2 runs (16 atoms, 4×4×4 k-mesh): 10 s (bands at 2 k-points) and 15 s (bands at 4 k-points) on 4 vCPUs (AMD EPYC).", "Our DFT code, HSE06 single point (16 atoms, 4×4×4 k-mesh): 91 s on 16 vCPUs (AMD EPYC).", "Our DFT code, r²SCAN DFPT permittivity and Born charges with their ground state (16 atoms, 3×3×3 k-mesh): 1.9 min on 16 vCPUs (AMD EPYC).", "Our DFT code, r²SCAN DFPT Γ-point phonons with their ground state (16 atoms, 3×3×3 k-mesh): 11 min on 16 vCPUs (AMD EPYC).", "pydefect, finite-size charge corrections, 26 runs: 2 to 3 s each on 4 vCPUs, summing to 61 s.", "Its runs, timed or not, include those on the perfect crystal, and the semilocal search for the defect's structures."]}}